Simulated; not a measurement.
{"formula": "KSb2", "space_group": "C2/m", "property": "spin–orbit splittings at the band edges", "method": {"name": "r²SCAN with spin–orbit coupling", "program": "dft", "known_error": "In our tests on 11 semiconductors with no atom heavier than tellurium, r²SCAN's split-off energies were typically 5% under the measured ones (in Carrier and Wei, arXiv:cond-mat/0403409), while its gaps are usually too narrow, and its spin splittings have had only one test against measurement (Sakano et al., arXiv:1205.3005)."}, "notes": ["The bands, and so the gap, were made self-consistent with spin–orbit coupling, with no atom moved.", "The crystal has an inversion, which with time reversal keeps every level twofold, so no band's spins are split.", "Coordinates of k are in the reciprocal axes of the conventional cell."], "caution": "The crystal's structure or ground state is in some doubt; see the notes after the results.", "structure": {"cell": {"a": 14.058, "b": 4.257, "c": 7.056, "beta": 95}, "sites": [["K", "4i", 0.1325, 0, 0.1277], ["Sb", "4i", 0.1864, 0, 0.6307], ["Sb", "4i", 0.4471, 0, 0.3163]], "relaxed_in": "r²SCAN+rVV10", "starting_structure": "a calculated one from the Materials Project"}, "values": {"r²SCAN_gap_without_the_coupling_eV": 0.5, "r²SCAN_gap_with_the_coupling_eV": 0.45, "valence_top_at": "near k = (0.42, 0.1, 0.43)", "conduction_bottom_at": "zone-boundary point k = (1, 0, 0)", "valence_spin_splitting_meV": 0, "valence_spin_splitting_coefficient_α_eV_Å": 0, "conduction_spin_splitting_meV": 0, "conduction_spin_splitting_coefficient_α_eV_Å": 0}, "ground_state": {"method": "r²SCAN+rVV10", "program": "dft", "energy_above_hull_meV_per_atom": 0, "magnetic_order": "none"}, "notes_on_the_results": {"notes": ["Without the coupling, neither edge is a threefold level that lies clear of the other bands, so no split-off energy is given.", "The remaining notes are on the crystal's structure and ground state.", "Only estimates put some other structures of this formula higher, so one may still be lower. They rest partly on a stored DFT result in the DFT code's r²SCAN, shifted by a fit to the scale of the DFT code's r²SCAN+rVV10, and partly on a structure that a learned potential relaxed, and DFT didn't.", "In r²SCAN+rVV10, a gap as narrow as this crystal's is often half the real one, or less."]}, "run_times": {"this_property": ["r²SCAN single point, 2 runs (6 atoms): 7 s (48 k-points) and 11 s (200 k-points) on 4 vCPUs (AMD EPYC).", "r²SCAN single point with band energies (6 atoms, 120 k-points, bands at 169 k-points): 9 s on 16 vCPUs (AMD EPYC).", "r²SCAN single point with band energies (6 atoms, 120 k-points, bands at 55 k-points): 12 s on 4 vCPUs (AMD EPYC).", "r²SCAN+SOC single point with band energies (6 atoms, 80 k-points, with a search for the band edges over many further k-points): 16 s on 16 vCPUs (AMD EPYC).", "Together these used 8.7 vCPU-minutes."]}}